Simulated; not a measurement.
{"formula": "SrLaGaO4", "space_group": "I4mm", "property": "Bader charges", "method": {"name": "r²SCAN, with Bader's analysis of the density", "program": "our DFT code", "known_error": "In our tests on over 100 crystals, our DFT code's and VASP's mean charges of an element differed by 0.01 e in the median, and by about 0.3 e at most, in perchlorates, where our DFT code's match a calculation with all the electrons."}, "notes": ["A Bader charge is not an oxidation state: in a salt it's usually smaller, and in an alloy it also counts how the atoms share the space.", "Our own script averages the atoms' charges, and gives any maximum of the density on a bond between two like atoms of a non-metal or metalloid to those atoms.", "The remaining notes are on the crystal's structure and ground state.", "The gap in r²SCAN is typically 20 to 30% too narrow, by our tests."], "values": {"mean_charges_e": {"Sr": 1.58, "La": 2.12, "Ga": 1.98, "O": -1.42}, "mean_basin_volumes_Å3": {"Sr": 15.8, "La": 18.2, "Ga": 6.7, "O": 13.1}}, "structure": {"cell": {"a": 3.849, "c": 12.575}, "sites": [["Sr", "2a", 0, 0, 0], ["La", "2a", 0, 0, 0.2836], ["Ga", "2a", 0, 0, 0.6353], ["O", "2a", 0, 0, 0.4739], ["O", "2a", 0, 0, 0.8068], ["O", "4b", 0, 0.5, 0.147]], "relaxed_in": "r²SCAN", "starting_structure": "a calculated one from the Materials Project"}, "ground_state": {"method": "r²SCAN", "program": "our DFT code", "energy_above_hull_meV_per_atom": 0, "magnetic_order": "none"}, "run_times": {"this_property": ["Our DFT code, r²SCAN single point with Bader charges (7 atoms, 400 k-points): 10 s on 4 vCPUs (AMD EPYC)."]}}